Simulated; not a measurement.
{"material": "A monolayer of CuInP₂S₆, of CuInP₂S₆'s type, at +2% biaxial strain", "series": ["A monolayer of CuInP₂S₆: the biaxial strain changes"], "method": "Plane-wave PAW DFT in VASP, with static nuclei and a dipole correction, for a free-standing layer. It's relaxed in r²SCAN+rVV10 at 600 eV and 6×6 k-points, and everything is relaxed again in each of r²SCAN, PBEsol and LDA. The strain is from each method's own relaxed lattice (positive is tensile), and is held. No larger cell was tried, so an antipolar or other form could lie lower. HSE06 gives single points on the r²SCAN+rVV10 structures, at 450 eV and 3×3 k-points. Levels are generalised Kohn–Sham ones, on the mesh and the lines of symmetry, or for HSE06 on its mesh and at the main method's edges and valleys. Spin–orbit coupling is left out unless it's named, and starts with spin were tried in r²SCAN+rVV10. The layer's type of structure is assumed, and it may never have been made in that form. The polar form is tested by shaking it and relaxing it again without symmetry, in one cell. A reversal is the same in every cell, on the polar form's lattice. Its path is a climbing-image elastic band without symmetry, by way of the lowest of several forms that lie midway between the polarities. Any other of those that lies under that band's top gets a band too, and the lowest top, to within 1%, is the barrier. It's tested for a lower way beside it, by its curvatures or, if it's a midway form, by a shake. HSE06's barrier is only the highest of its energies at the summits and wells of r²SCAN+rVV10's path, and not its own saddle's. Real layers switch by nuclei and moving walls, so the barrier gives no coercive field or Curie temperature. The FFT grids are set by hand, so that compared runs share them, and VASP warns wherever one is under its accurate size.", "definitions": "The cell is hexagonal, with 10 atoms. The polar shift is the height of the mobile ion (Cu or Ag) over the middle of the chalcogens' two planes. The potential's step is the electrostatic potential in the vacuum above less that below, and so is positive where the dipole points up. An electron's vacuum level is that much higher below than above. The polarisation is the dipole per area, which is ε₀ times the step. The barrier is the top of the path over the polar form, with that form's lattice held.", "known_errors": ["Against measurements, r²SCAN+rVV10's mean absolute error, as a share of their mean, is 0.4% for lattice constants (16 values; 8% in changes between like cases, with 15 of 16 the right way; mark met); 21% for polar displacements in the types of NbOI₂ and CuInP₂S₆ (8 values, mostly too low; 33% in changes between like cases, with 5 of 5 the right way; mark missed); 5% for the metals' pairing in NbOI₂'s type (3 values, mostly too high; 16% in changes between like cases, with 3 of 3 the right way; mark met); and it's right on whether one cell is polar, antipolar or centred for 17 of 17 compounds (mark met). The marks are our own, and were set beforehand. Nearly all those measurements are of bulk crystals, and some at room temperature. They don't include the lattices of SnS, SnSe, GeS or GeSe, on which the methods differ far more.", "Polarisations and barriers weren't checked against measurements. In an early sample of these monolayers, r²SCAN+rVV10's barriers differ from the RPA's by 4.6% (4 cases, mostly above, and 8% at worst). A barrier depends steeply on the lattice. Repeats with other shakes and four times the search found no lower form, and moved the relaxed barriers by up to 0.2 meV a cell in SnS, GeSe and In₂Se₃, and 2.5 meV (0.9%) in CuInP₂S₆.", "In an early sample, Quantum ESPRESSO differs from VASP by 0.1% (2 cases, mostly below, and 0.8% at worst) in the polarisation, and 3.0% (2 cases, and 47% at worst) in the barrier. Each such percentage is the sum of the differences' sizes over the sum of the values'. A later case can differ by more than the sample's worst.", "Band edges and gaps weren't checked against measurements. These methods' gaps, HSE06's included, are usually under a free layer's quasiparticle gap."], "verdict": {"r²SCAN+rVV10": "The polar form is a local minimum.", "r²SCAN": "The polar form is a local minimum.", "PBEsol": "The polar form is a local minimum.", "LDA": "The polar form is a local minimum.", "methods_agree_on_whether_it_has_a_stable_polar_form": "yes"}, "form_relaxed_from_a_polar_start": {"r²SCAN+rVV10": {"lattice_A": [6.208], "thickness_A": 3.33, "polar_shift_A": 1.355}, "r²SCAN": {"lattice_A": [6.237], "thickness_A": 3.34, "polar_shift_A": 1.38}, "PBEsol": {"lattice_A": [6.169], "thickness_A": 3.33, "polar_shift_A": 1.36}, "LDA": {"lattice_A": [6.105], "thickness_A": 3.3, "polar_shift_A": 1.356}, "r²SCAN+rVV10_bonds_A": ["In: 3 S at 2.60, 3 S at 2.77", "Cu: 3 S at 2.24"], "tension_along_x_and_y_N_per_m": {"r²SCAN+rVV10": [1.76, 1.76], "r²SCAN": [1.68, 1.68], "PBEsol": [1.59, 1.59], "LDA": [1.76, 1.76]}, "polarisation_pC_per_m": {"r²SCAN+rVV10": 4.38, "r²SCAN": 4.55, "PBEsol": 3.85, "LDA": 3.66, "HSE06": 4.48}, "potential's_step_V": {"r²SCAN+rVV10": 0.495, "r²SCAN": 0.514, "PBEsol": 0.434, "LDA": 0.413, "HSE06": 0.505}, "gap_eV": {"r²SCAN+rVV10": 1.884, "r²SCAN": 1.84, "PBEsol": 1.542, "PBEsol with spin–orbit coupling": 1.534, "LDA": 1.609, "HSE06": 2.603}, "valence_and_conduction_edges_against_the_vacuum_above_eV": {"r²SCAN+rVV10": [-6.101, -4.218], "r²SCAN": [-6.098, -4.258], "PBEsol": [-5.908, -4.367], "PBEsol with spin–orbit coupling": [-5.9, -4.366], "LDA": [-6.104, -4.495], "HSE06": [-6.596, -3.993]}, "their_places": {"r²SCAN+rVV10": ["K", "Γ"], "PBEsol with spin–orbit coupling": ["K", "Γ"], "HSE06": ["K", "Γ"]}}, "other_forms'_energies_on_that_lattice_meV_per_cell": {"with no polar shift": {"r²SCAN+rVV10": 317.53, "r²SCAN": 370.36, "PBEsol": 286.59, "LDA": 266.58, "HSE06": 295.22}, "with the mobile ion in the middle plane, moved towards the other metal": {"r²SCAN+rVV10": 247.91, "r²SCAN": 279.24, "PBEsol": 210.66, "LDA": 215.94}, "with the mobile ion in the middle plane, moved towards the phosphorus": {"r²SCAN+rVV10": 290.24, "r²SCAN": 329.19, "PBEsol": 264.03, "LDA": 259.61}}, "reversal_with_the_lattice_held": {"barrier_meV_per_cell": {"r²SCAN+rVV10": 276.98, "r²SCAN": 310.7, "PBEsol": 243.29, "LDA": 247.95, "HSE06": 274.48}, "methods_agree_that_the_top_is_above_the_polar_form": "yes", "route": {"r²SCAN+rVV10": "By the form with the mobile ion in the middle plane, moved towards the other metal, with a top on each side of that.", "r²SCAN": "By the form with the mobile ion in the middle plane, moved towards the other metal, with a top on each side of that.", "PBEsol": "By the form with the mobile ion in the middle plane, moved towards the other metal, with a top on each side of that.", "LDA": "By the form with the mobile ion in the middle plane, moved towards the other metal, with a top on each side of that."}, "r²SCAN+rVV10_path": {"note": "The second half is the first one's image.", "distance_over_all_atoms_A": [0.0, 0.36, 0.65, 1.05, 1.49, 1.74, 2.01], "energy_meV_per_cell": [0.0, 46.7, 124.1, 217.0, 277.0, 272.2, 247.9], "polar_shift_A": [1.35, 1.12, 0.9, 0.55, 0.25, 0.21, 0.0], "potential's_step_V": [0.49, 0.44, 0.36, 0.22, 0.09, 0.03, 0.0], "bonds_at_the_top_A": ["In: 1 S at 2.59, 1 S at 2.61, 1 S at 2.66, 1 S at 2.72, 1 S at 2.79, 1 S at 2.84", "Cu: 1 S at 2.31, 1 S at 2.43, 1 S at 2.45, 1 S at 2.75, 1 S at 2.93, 1 S at 3.36"], "largest_force_left_at_the_top_eV_per_A": 0.015}}, "r²SCAN+rVV10_structure_relaxed_from_a_polar_start": {"cell_A": [[5.3766, -3.1042, 0.0], [5.3766, 3.1042, 0.0], [0.0, 0.0, 18.0]], "fractional_positions": {"Cu": "0.3333 0.3333 0.5751", "In": "0.6667 0.6667 0.4873", "P": "0.0000 0.0000 0.5596; 0.0000 0.0000 0.4361", "S": "0.9789 0.3287 0.5924; 0.6814 0.3109 0.4073; 0.6924 0.9789 0.5924; 0.0076 0.6814 0.4073; 0.3287 0.6924 0.5924; 0.3109 0.0076 0.4073"}}, "run_times": ["r²SCAN+rVV10 relaxation in VASP, 3 runs (10 atoms): 730 to 1,481 s each on 32 vCPUs (AMD EPYC, Intel Xeon).", "r²SCAN+rVV10 relaxation in VASP, 6 runs (10 atoms): 433 to 1,869 s each on 16 vCPUs (AMD EPYC, Intel Xeon).", "r²SCAN+rVV10 single point and bands in VASP (10 atoms): 224 s on 32 vCPUs (AMD EPYC).", "r²SCAN+rVV10 elastic band in VASP, 4 runs (10 atoms): 1,754 to 2,067 s each on 32 vCPUs (AMD EPYC).", "r²SCAN relaxation in VASP, 5 runs (10 atoms): 564 to 1,256 s each on 16 vCPUs (AMD EPYC, Intel Xeon).", "r²SCAN single point and bands in VASP (10 atoms): 299 s on 32 vCPUs (AMD EPYC).", "r²SCAN relaxation in VASP, 2 runs (10 atoms): 939 to 1,056 s each on 32 vCPUs (AMD EPYC).", "r²SCAN elastic band in VASP, 5 runs (10 atoms): 1,368 to 2,165 s each on 32 vCPUs (AMD EPYC).", "PBEsol relaxation in VASP, 6 runs (10 atoms): 189 to 1,892 s each on 8 vCPUs (AMD EPYC, Intel Xeon).", "PBEsol single point and bands in VASP (10 atoms): 182 s on 16 vCPUs (AMD EPYC).", "PBEsol single point and bands with spin–orbit coupling in VASP (10 atoms): 624 s on 32 vCPUs (AMD EPYC).", "PBEsol relaxation in VASP, 2 runs (10 atoms): 485 to 673 s each on 16 vCPUs (Intel Xeon).", "PBEsol elastic band in VASP, 3 runs (10 atoms): 1,090 to 2,015 s each on 32 vCPUs (AMD EPYC).", "LDA relaxation in VASP, 6 runs (10 atoms): 269 to 1,837 s each on 8 vCPUs (AMD EPYC, Intel Xeon).", "LDA single point and bands in VASP (10 atoms): 216 s on 16 vCPUs (Intel Xeon).", "LDA relaxation in VASP, 2 runs (10 atoms): 778 to 779 s each on 16 vCPUs (AMD EPYC).", "LDA elastic band in VASP, 2 runs (10 atoms): 1,332 to 1,838 s each on 32 vCPUs (AMD EPYC, Intel Xeon).", "HSE06 single point in VASP, 4 runs (10 atoms): 297 to 475 s each on 32 vCPUs (AMD EPYC, Intel Xeon).", "r²SCAN+rVV10 single points with spin in VASP (10 atoms): 437 s on 32 vCPUs (AMD EPYC).", "r²SCAN+rVV10 single points with spin in VASP (10 atoms): 408 s on 16 vCPUs (Intel Xeon)."]}